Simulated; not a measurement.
{"subject": "Segregation of O as an interstitial to the Σ7 (321)[-111] symmetric tilt boundary of NiAl (CsCl type)", "series": ["Guests as interstitials at the Σ7 (321)[-111] symmetric tilt boundary of NiAl (CsCl type), in which the guest changes", "O as an interstitial at the grain boundaries of NiAl (CsCl type), in which the boundary changes"], "method": "Plane-wave PAW r²SCAN, at a cutoff of 540 eV, with no spin–orbit coupling, zero-point energy or entropy. The periodic cell has 204 sites and one guest for every 0.92 nm² of the boundary, 9.1 Å from its images. Its size is fixed, and its second boundary, whose atoms are held, is 13.2 Å away. The learned potential PET-MAD proposed forms at the boundary from 66 starts. r²SCAN relaxed 10 of those forms, mostly the likeliest to be lowest. The perfect crystal, in a cell of 128 sites, was searched likewise. Throughout, the perfect crystal included, the guest is an added atom. It may prefer another sort of site, which isn't compared here. A guest beside a vacancy wasn't tried, and a large one may lie lower there. Relaxations ran to 0.015 eV/Å, looser than the program's default, on 4 k-points with a Gaussian smearing of 0.25 eV. Each energy is a single point on 24 k-points, at a smearing of 0.15 eV, with a search for lower electronic states, extrapolated to no smearing. In those the program solves a few k-points and interpolates to the rest, which isn't its default, and the search's trials take a coarser mesh. The other cells' meshes are about as dense. The other methods are such single points on r²SCAN's lowest structures, scaled to their own volume of NiAl: PBEsol (510 eV, lengths × 0.9993) and RPBE (510 eV, lengths × 1.0186). Neighbours are an element's atoms up to 1.25 times as far as its nearest. A Bader charge is left out where the program warned that the basins are ill-defined. A segregation energy is a form's energy less that of the guest's lowest form in the perfect crystal, so a negative one means that the boundary binds it. Whether the guest would dissolve or precipitate isn't tested.", "known_errors": "In our tests on 6 cases in conducting compounds, twice the area moved the lowest segregation energy by 0.03 eV on average (3% of the mean size, and at most 0.05 eV), and the change in the work of separation by 0.02 eV on average (2% of the mean size, and at most 0.03 eV). Harder searches on other potentials found a form over 0.05 eV lower, in the bulk or at the boundary, in 1 of 20 random cases, and on the faces in 1 of 20. The wider cells were of NiAl, RuAl and TiN, the searches were in those, ZrN and TaN, and neither had a silicide or an antisite. An added guest in a conducting compound has many forms. ", "lab_check": "Too few measurements could be compared to pass or fail our segregation energies in conducting compounds. Against the only one, a loosely measured free energy in NiAl, r²SCAN bound the guest too strongly, by 438% of the measured size.", "clean_boundary": {"method": "r²SCAN", "crystal": "CsCl type", "sigma": 7, "disorientation_deg": 38.21, "energy_J_m2": 1.101, "excess_volume_A": 0.23, "work_of_separation_J_m2": 3.0, "roomiest_hole_radius_A": 1.91, "roomiest_hole_radius_in_the_bulk_A": 1.6, "repeat_in_coincidence_cells": 1, "found_by": "A search of 787 trials on interatomic potentials, ranked by the learned PET-MAD, varied the grains' slide, the boundary's number of atoms and its repeat, at the crystal's composition. r²SCAN relaxed the lowest candidates, and this is the lowest of those that ended soundly, or the simplest that ties with it."}, "in_the_perfect_crystal": [{"form": "interstitial", "r²SCAN": {"nearest_site_of_the_clean_cell_A": 1.59, "guest_to_neighbours_A": {"Al": [1.77, 1.77], "Ni": [1.92, 1.92]}, "guest_Voronoi_volume_A3": 8.4, "largest_move_of_the_host_A": 0.33, "guest_Bader_charge_e": -1.6}}], "at_the_boundary": [{"form": "interstitial, 0.8 Å from the plane", "such_places_per_nm2": 3.26, "r²SCAN": {"nearest_site_of_the_clean_cell_A": 1.48, "guest_to_neighbours_A": {"Al": [1.81, 1.82, 1.84], "Ni": [1.93]}, "guest_Voronoi_volume_A3": 9.3, "largest_move_of_the_host_A": 0.78, "segregation_energy_eV": -1.55}}, {"form": "interstitial, 0.4 Å from the plane", "such_places_per_nm2": 3.26, "r²SCAN": {"nearest_site_of_the_clean_cell_A": 1.26, "guest_to_neighbours_A": {"Al": [1.78, 1.8], "Ni": [2.0, 2.02]}, "guest_Voronoi_volume_A3": 10.2, "largest_move_of_the_host_A": 0.86, "guest_Bader_charge_e": -1.58, "segregation_energy_eV": -1.5}}, {"form": "interstitial, 0.7 Å from the plane", "such_places_per_nm2": 3.26, "r²SCAN": {"nearest_site_of_the_clean_cell_A": 1.6, "guest_to_neighbours_A": {"Al": [1.81, 1.82, 1.85], "Ni": [2.02, 2.5]}, "guest_Voronoi_volume_A3": 9.6, "largest_move_of_the_host_A": 0.71, "guest_Bader_charge_e": -1.71, "segregation_energy_eV": -1.42}}, {"form": "interstitial, 3.1 Å from the plane", "such_places_per_nm2": 3.26, "r²SCAN": {"nearest_site_of_the_clean_cell_A": 1.73, "guest_to_neighbours_A": {"Al": [1.86, 1.9, 1.94], "Ni": [2.02, 2.11]}, "guest_Voronoi_volume_A3": 8.9, "largest_move_of_the_host_A": 0.38, "guest_Bader_charge_e": -1.68, "segregation_energy_eV": -1.4}}, {"form": "interstitial, on the plane", "such_places_per_nm2": 3.26, "r²SCAN": {"nearest_site_of_the_clean_cell_A": 1.73, "guest_to_neighbours_A": {"Al": [1.83, 1.86], "Ni": [1.98, 2.0]}, "guest_Voronoi_volume_A3": 9.8, "largest_move_of_the_host_A": 0.87, "segregation_energy_eV": -1.32}}, {"form": "interstitial, 0.4 Å from the plane", "such_places_per_nm2": 3.26, "r²SCAN": {"nearest_site_of_the_clean_cell_A": 1.62, "guest_to_neighbours_A": {"Al": [1.81, 1.82], "Ni": [1.98, 1.98]}, "guest_Voronoi_volume_A3": 9.9, "largest_move_of_the_host_A": 0.69, "segregation_energy_eV": -1.31}}], "lowest_form": {"segregation_energy_eV": {"r²SCAN": -1.55, "PBEsol": -1.33, "RPBE": -1.34}, "agreement": "The methods agree on the sign. In r²SCAN, PBEsol and RPBE the boundary binds the guest. They span 0.22 eV, or 14% of the largest."}, "cohesion": {"method": "The cell is parted at the weakest cut that was found for the clean boundary (others may be as weak) by 13 Å of vacuum, with a dipole correction, and relaxed. The change in the work of separation is the guest's energy on the faces less that in its lowest form at the boundary (Rice and Wang's measure), so a positive one strengthens it and a negative one embrittles it. This is ideal brittle parting, with no plasticity, and it matters only as far as the guest gathers there. r²SCAN relaxed 5 of the potential's forms on the faces.", "lab_check": "Too few measurements could be compared to pass or fail our changes to cohesion in conducting compounds. r²SCAN had the right sign for 0 of 2 guests that mechanical tests find to strengthen NiAl's boundaries, or for 2 of 2 with the guest left where the cut finds it. No other compound was checked.", "with_the_guest_in_its_lowest_form_on_or_just_under_either_face": {"form": "added, 0.8 Å beyond the outermost plane of a face that ends in Al and Ni", "r²SCAN": {"guest_to_neighbours_A": {"Al": [1.79, 1.83], "Ni": [1.93]}, "largest_move_of_the_host_A": 0.23, "guest_Bader_charge_e": -1.58, "change_in_work_function_eV": 0.07, "segregation_energy_eV": -3.0}, "change_in_work_of_separation_eV_per_guest": {"r²SCAN": -1.45, "PBEsol": -1.51, "RPBE": -1.47}, "at_this_coverage": {"r²SCAN": {"J_m2": -0.25, "percent_of_the_clean_work": -8.4}}, "agreement": "The methods agree on the sign. In r²SCAN, PBEsol and RPBE it lowers the work of separation of the boundary. They span 0.06 eV, or 4% of the largest."}, "with_the_guest_left_where_that_cut_finds_it": {"form": "added, 0.9 Å beyond the outermost plane of a face that ends in Al and Ni", "r²SCAN": {"guest_to_neighbours_A": {"Al": [1.74], "Ni": [1.87, 2.04]}, "largest_move_of_the_host_A": 0.2, "guest_Bader_charge_e": -1.34, "change_in_work_function_eV": 0.14, "segregation_energy_eV": -2.45}, "change_in_work_of_separation_eV_per_guest": {"r²SCAN": -0.9, "PBEsol": -1.0, "RPBE": -0.94}, "at_this_coverage": {"r²SCAN": {"J_m2": -0.16, "percent_of_the_clean_work": -5.2}}, "agreement": "The methods agree on the sign. In r²SCAN, PBEsol and RPBE it lowers the work of this parting, which isn't the easiest. They span 0.10 eV, or 10% of the largest."}}, "structure": {"about": "The lowest form at the boundary, relaxed in r²SCAN, in Å, from the guest outwards. The boundary is normal to z.", "cell": [[8.267, -6.186, 0.0], [6.614, 6.186, 0.0], [0.0, 0.0, 26.488]], "atoms": "O 0.00 0.00 0.00; Al -0.52 -0.90 -1.48; Al 1.31 1.20 -0.39; Al -0.36 -1.24 1.32; Ni -1.49 1.09 0.55; Ni 2.15 -0.97 -1.38; Ni 2.19 -1.30 1.25; Ni 0.40 0.48 2.90; Ni 0.40 0.96 -2.97; Ni -1.26 -2.95 -0.17; Al 1.22 -3.04 -0.20; Ni -2.81 -1.16 1.26; Ni -2.96 -0.89 -1.37; Ni 0.35 3.38 -0.12; Al -0.47 2.70 2.03; Al -2.08 0.51 2.81; Al -2.13 0.96 -2.79; Ni 3.62 0.88 0.36; Ni 1.95 2.57 1.91; Ni 0.28 -2.98 -2.35; Al -0.53 3.11 -2.27; Al -2.13 3.27 -0.16; Al -3.83 0.95 0.11; Al 2.87 0.47 2.72; Ni 0.34 -3.53 1.94; Al 1.19 -1.21 -3.69; Al 2.84 0.94 -2.79; Al 1.25 -1.74 3.49; Ni -1.24 -1.71 3.53; Ni -1.32 -1.18 -3.72; Ni 1.89 3.14 -2.27; Al -2.19 -3.02 -2.31; Al 2.90 3.30 -0.14; Ni -2.99 2.64 1.97; Al -2.14 -3.51 1.97; Ni 3.69 -2.90 -0.17; Al 2.81 -3.05 -2.34; Al 4.51 -0.83 -1.37; Al 4.59 -1.23 1.31; Al 2.84 -3.54 1.97; Ni -3.03 3.19 -2.32; Al 1.25 2.25 4.29; Ni -1.24 2.25 4.30; Al -0.43 0.02 5.10; Al -0.51 0.57 -5.22; Ni -1.17 5.01 1.27; Ni -4.53 0.50 2.74; Ni 3.68 -1.19 -3.69; Al 1.09 2.76 -4.50; Al -3.72 -1.75 3.49; Ni -4.55 0.95 -2.78; Ni -1.42 2.72 -4.46; Ni 3.72 -1.76 3.53; Al -3.81 -1.22 -3.67; Ni 2.06 0.01 5.06; Ni 1.99 0.55 -5.19; Ni -1.26 5.29 -1.32; Al -5.32 -1.23 1.34; Al -5.44 -0.83 -1.35; Al -0.58 -3.45 -4.50; Ni 0.40 4.47 3.56; Al -0.43 -3.95 4.26; Ni -2.91 0.01 5.07; Ni 1.87 -3.49 -4.47; Ni -2.98 0.53 -5.18; Al 1.19 -5.22 -2.72; Al -2.07 4.45 3.50; Ni 5.40 0.51 2.70; Ni 3.72 2.23 4.23; Al -3.73 2.23 4.29; Ni 5.38 0.98 -2.79; Ni 2.05 -3.95 4.25; Al 6.12 0.92 0.16; Ni 0.34 5.00 -3.64; Ni 0.39 -2.19 5.78; Ni 0.28 -1.63 -5.97; Ni 3.53 2.71 -4.46; Ni -6.28 0.84 0.38; Al 1.24 -5.68 2.75; Al -3.87 2.72 -4.49; Al -2.09 -2.21 5.81; Al -2.20 -1.65 -5.97; Al 4.54 0.03 5.02; Al 2.77 -1.66 -5.96; Ni 0.45 1.79 6.59; Al 2.88 -2.21 5.81; Al 4.47 0.57 -5.16; Al -0.43 4.00 5.83; Al -2.05 1.77 6.54; Ni 0.26 2.36 -6.75; Al 6.14 -1.19 -3.65; Ni 2.04 4.01 5.79; Al 2.92 1.77 6.52; Al -5.38 0.03 5.05; Al 1.23 -0.44 7.33; Al -2.21 2.34 -6.74; Al -0.54 4.54 -5.95; Ni -1.25 -0.49 7.39; Al -5.46 0.56 -5.15; Al 1.12 0.15 -7.48; Ni -2.92 4.00 5.78; Ni -1.36 0.13 -7.51; Al 2.75 2.34 -6.74; Ni 0.34 -5.64 -5.16; Ni -4.68 -1.62 -5.95; Al 1.09 -3.86 -6.74; Ni -1.40 -3.85 -6.74; Al 1.26 -4.42 6.52; Ni -1.21 -4.41 6.57; Ni 5.25 -1.63 -5.93; Ni -4.52 1.78 6.59; Al -3.73 -0.44 7.34; Ni 3.71 -0.48 7.35; Ni 3.60 0.13 -7.48; Al -3.84 0.14 -7.47; Ni -4.71 2.33 -6.72; Al -0.56 -2.07 -8.26; Al -0.46 -2.69 8.13; Ni 7.02 0.02 5.04; Ni 1.93 -2.06 -8.24; Ni 1.98 -2.65 8.08; Ni -1.32 3.54 8.08; Al -0.37 1.38 8.81; Al 1.20 3.50 8.14; Ni -2.98 -2.66 8.08; Ni -3.03 -2.06 -8.25; Ni 2.17 1.33 8.77; Al -0.55 1.93 -9.02; Al 1.10 4.12 -8.26; Ni -2.79 1.33 8.78; Ni -1.38 4.13 -8.23; Ni 1.94 1.93 -9.03; Al 4.40 -2.07 -8.24; Al 6.19 -0.44 7.32; Al 6.08 0.14 -7.46; Ni 0.37 -0.95 9.58; Ni -6.20 -0.47 7.38; Al 4.50 -2.68 8.13; Ni -3.02 1.93 -9.02; Ni 0.28 -0.28 -9.74; Ni -6.32 0.13 -7.49; Al -2.11 -1.05 9.66; Ni 0.28 -4.27 -9.02; Al 4.59 1.37 8.81; Al -2.23 -0.27 -9.78; Ni 0.52 -4.87 8.77; Al 2.85 -1.05 9.65; Al 2.74 -0.27 -9.77; Al 4.41 1.92 -9.01; Al 2.76 -4.26 -9.01; Al -5.33 1.39 8.82; Ni -4.59 -0.95 9.59; Ni -4.69 -0.28 -9.74; Al 1.07 -2.49 -10.54; Al -0.46 5.14 9.66; Ni -1.43 -2.49 -10.57; Al 1.22 0.86 10.88; Ni -1.27 0.81 10.89; Ni 5.33 -0.95 9.58; Ni 5.23 -0.28 -9.73; Al 1.13 -3.11 10.58; Ni 0.23 3.70 -10.57; Al -2.18 3.08 10.58; Al 2.78 3.08 10.58; Al -2.24 3.70 -10.54; Ni 3.53 -2.48 -10.56; Al -0.57 5.91 -9.77; Ni 0.21 3.01 11.03; Al 1.11 1.53 -11.29; Ni -1.35 1.57 -11.32; Al -3.89 -2.49 -10.55; Ni 3.69 0.81 10.89; Al -3.75 0.86 10.88; Ni -1.44 -3.17 11.03; Ni 3.61 1.56 -11.31; Al -0.46 -1.18 11.92; Al -0.62 -0.70 -11.95; Ni 3.52 -3.17 11.03; Al -3.85 1.53 -11.29; Ni 1.97 -1.15 11.95; Ni 1.81 -0.73 -12.02; Al -0.54 -4.66 -11.29; Ni 1.95 -4.62 -11.31; Ni -2.99 -1.15 11.95; Ni -3.15 -0.73 -12.02; Al 6.18 0.86 10.88; Ni -6.23 0.81 10.89; Al 4.34 -0.70 -11.95; Al 4.50 -1.18 11.92; Ni -1.33 5.04 11.95; Ni 0.27 1.00 13.02; Al -5.42 -1.18 11.92; Ni 0.29 -2.84 -12.89; Al -5.59 -0.70 -11.95; Al -2.21 1.04 13.03; Ni -1.49 5.45 -12.02; Al 2.75 1.04 13.03; Al -0.53 3.30 -13.00; Ni 1.94 3.35 -12.89; Al -2.19 -2.88 -13.00; Al 2.77 -2.88 -13.00; Ni -3.02 3.35 -12.89; Ni -4.70 1.00 13.02; Al 1.10 -5.15 13.03; Ni 5.23 1.00 13.02"}, "run_times": ["relaxations with the learned potential PET-MAD, which propose the guest's sites, 3 runs (128 to 204 atoms): 164 to 751 s each on 16 vCPUs (AMD EPYC).", "r²SCAN relaxation, 2 runs (128 to 129 atoms): 140 to 430 s each on 8 vCPUs (AMD EPYC).", "r²SCAN single point, with a search for lower electronic states, in the DFT code (128 atoms): 41 s on one H100.", "r²SCAN single point, with a search for lower electronic states, in the DFT code, 11 runs (129 to 205 atoms): 42 to 95 s each on one H200.", "PBEsol stresses of the perfect crystal, for its lattice, in the DFT code (2 atoms): 5 s on 16 vCPUs (AMD EPYC).", "PBEsol single point, with a search for lower electronic states, in the DFT code, 7 runs (128 to 205 atoms): 19 to 52 s each on one H200.", "RPBE stresses of the perfect crystal, for its lattice, in the DFT code (2 atoms): 7 s on 16 vCPUs (AMD EPYC).", "RPBE single point, with a search for lower electronic states, in the DFT code, 6 runs (129 to 205 atoms): 21 to 53 s each on one H200.", "RPBE single point, with a search for lower electronic states, in the DFT code (128 atoms): 23 s on one H100.", "r²SCAN relaxation, 13 runs (204 to 205 atoms): 187 to 487 s each on 16 vCPUs (AMD EPYC, Intel Xeon).", "r²SCAN single point, with a search for lower electronic states, in the DFT code (204 atoms): 1,305 s on 16 vCPUs (AMD EPYC).", "r²SCAN relaxation, 14 runs (204 to 205 atoms): 14 to 26 s each on one H200."]}